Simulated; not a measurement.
{"formula": "FeRu4ZnGa2", "space_group": "P4/mmm", "property": "relaxed structure and formation energy", "method": {"name": "r²SCAN", "program": "dft", "known_error": "On magnetic metals in our tests, it missed measured formation enthalpies by 0.08 eV per atom and volumes by 2% on average. Its competing phases and elements may have used any of our builds. Put on one zero, their energies agreed within 0.13 meV per atom in nine of ten, but about one magnetic run in fifty ended in another state."}, "notes": ["A learned potential took the relaxation's first steps, and DFT finished it. No distortion of lower symmetry was looked for, except any that an order of spins or orbitals brings, so the crystal may be unstable against one.", "The hull is built from a list of measured and predicted phases of these elements, in the same method. Most of those were relaxed by a learned potential and then loosely by DFT, which in a few left the potential's cell as it was.", "In our tests the cohesive energies of 22 transition metals missed by 0.4 eV per atom on average, and a compound carries its elements' errors in proportion.", "The states at the Fermi level are averaged over about 0.1 eV.", "A label such as Ga1 counts that element's sites, in the structure's order.", "Our list of phases has no other structure of this formula, so none was compared.", "r²SCAN puts the magnetic metals Cr, Fe and Co too low in energy beside many of their compounds, so one that has been made can seem unstable, most of all where that element is among its competing phases. In our tests, the formation energies of CoSb, Co₂P, Zr₂Co, HfCo₂, FeGe, FeSi and Cr₃Si lay about 0.1 to 0.2 eV per atom above measured ones, but those of Pt's alloys with Cr or Fe (CrPt₃, FePt, FePt₃ and Fe₃Pt) lay about as far below.", "r²SCAN can give a metal moments that are too large, or that the real one lacks, and can choose the wrong order."], "structure": {"cell": {"a": 4.21, "c": 5.988}, "sites": [["Fe", "1a", 0, 0, 0], ["Ru", "4i", 0, 0.5, 0.2461], ["Zn", "1d", 0.5, 0.5, 0.5], ["Ga", "1b", 0, 0, 0.5], ["Ga", "1c", 0.5, 0.5, 0]], "relaxed_in": "r²SCAN", "before_relaxation": {"source": "a calculated one from the Open Quantum Materials Database", "space_group": "P4/mmm", "cell": {"a": 4.242, "c": 6.037}, "sites": [["Fe", "1a", 0, 0, 0], ["Ru", "4i", 0, 0.5, 0.2441], ["Zn", "1d", 0.5, 0.5, 0.5], ["Ga", "1b", 0, 0, 0.5], ["Ga", "1c", 0.5, 0.5, 0]]}}, "values": {"formation_energy_eV_per_atom": -0.182, "energy_above_hull_meV_per_atom": 43, "cohesive_energy_eV_per_atom": 4.81, "band_gap_eV": 0.0, "states_at_fermi_level_per_eV_per_atom": 0.88, "unenhanced_sommerfeld_coefficient_mJ_per_K2_per_mol_of_atoms": 2.08, "density_g_per_cm3": 10.4, "volume_Å3_per_atom": 13.27, "magnetic_order": "antiferromagnetic", "kind_of_order_is_decided_in_this_method": true, "net_moment_μB_per_formula_unit": 0.0, "dimensions_of_bonding": 3, "is_polar": false, "nearest_neighbours_Å": {"Fe–Ru": 2.57, "Ru–Ga": 2.57, "Ru–Zn": 2.6}, "neighbours": {"Fe": "8 Ru at 2.57 Å and 6 Ga (4 at 2.98 and 2 at 2.99 Å)", "Ru": "2 Fe at 2.57 Å, 4 Ga (2 at 2.57 and 2 at 2.60 Å), 2 Zn at 2.60 Å and 6 Ru (1 at 2.95, 4 at 2.98 and 1 at 3.04 Å)", "Zn": "8 Ru at 2.60 Å and 6 Ga (4 at 2.98 and 2 at 2.99 Å)", "Ga1": "8 Ru at 2.60 Å, 4 Zn at 2.98 Å and 2 Fe at 2.99 Å", "Ga2": "8 Ru at 2.57 Å, 4 Fe at 2.98 Å and 2 Zn at 2.99 Å"}, "lowest_mixture_of_other_formulas": [{"formula": "FeRu4Ga3", "space_group": "I4/mmm", "share_of_atoms": 0.5, "formation_energy_eV_per_atom": -0.28, "structure_is_by_analogy": true}, {"formula": "Ru2FeGa", "space_group": "Fm-3m", "share_of_atoms": 0.25, "formation_energy_eV_per_atom": -0.226, "structure_is_from": "the Materials Project"}, {"formula": "RuZn3", "space_group": "I4/mmm", "share_of_atoms": 0.167, "formation_energy_eV_per_atom": -0.175, "structure_is_from": "the Materials Project"}, {"formula": "Ru", "share_of_atoms": 0.083}], "energy_above_that_mixture_meV_per_atom": 43}, "notes_on_the_results": {"notes": ["The formation energy is relative to ferromagnetic bcc Fe, hcp Ru, hcp Zn and α-Ga."]}, "run_times": {"relaxation_and_ground_state": ["The learned potential PET-OMat, first guess at the structure, which DFT may not use (8 atoms): 9 s on 4 vCPUs (AMD EPYC).", "r²SCAN single point, 9 runs: from 8 s (8 atoms, 294 k-points, light settings) to 31 s (8 atoms, 810 k-points, spin-polarised) on 4 vCPUs (AMD EPYC), summing to 2.4 min.", "r²SCAN single point, 4 runs (16 atoms, spin-polarised): from 10 s (150 k-points, light settings) to 27 s (432 k-points) on 16 vCPUs (AMD EPYC), summing to 62 s.", "r²SCAN relaxation, 3 runs (spin-polarised): from 16 s (8 atoms, 810 k-points, 5 steps) to 22 s (16 atoms, 225 k-points, 5 steps) on 16 vCPUs (AMD EPYC), summing to 59 s.", "r²SCAN single point with band energies (16 atoms, 432 k-points, bands at 188 k-points, spin-polarised): 52 s on 16 vCPUs (AMD EPYC).", "Together these used 56 vCPU-minutes."]}}